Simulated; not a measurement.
{"formula": "La3ZnO6", "space_group": "Cmc2_1", "property": "electronic permittivity and Born charges", "method": {"name": "HSE06 perturbation theory, with the ions held, on the structure from r²SCAN, in its magnetic order", "program": "dft", "known_error": "In our tests of HSE06 on 15 magnetic insulators, beside four in which it gave no value or didn't finish, the electronic permittivity was typically 6% from the measured one, and no crystal's mean error was much over 10%, except in two compounds of Eu, whose values were 20 and 51% too high."}, "notes": ["HSE06, or a U, can also open a gap in a crystal that is really a metal, and an insulator's response then doesn't apply to it.", "The indices and the reflectance, at normal incidence, hold well below the gap and above the vibrations, and the polarisability is by Clausius and Mossotti's relation. A single permittivity is a mean over directions, and the single index and the reflectance follow from the mean electronic permittivity. The principal indices are listed lowest first, and the birefringence is their spread.", "Tensors have x along a and y in the plane of a and b, and a Born tensor is that of the atom at its site's listed position, with a row for each direction of the field. An element's sites are numbered in the structure's order.", "The structure's stability wasn't tested in HSE06.", "The remaining notes are on the crystal's structure and ground state.", "r²SCAN can give a metal moments that are too large, or that the real one lacks, and can choose the wrong order."], "caution": "Some of these results are doubtful; see the notes after them.", "values": {"electronic_permittivity": 6.35, "refractive_index": 2.52, "principal_refractive_indices": [2.158, 2.454, 2.896], "birefringence": 0.738, "reflectance_below_the_gap": 0.187, "electronic_polarisability_Å3_per_formula_unit": 24.4, "electronic_permittivity_tensor": [[4.66, 0, 0], [0, 8.38, 0], [0, 0, 6.02]], "born_charges_e": [{"site": "La1", "mean": 4.44, "tensor": [[3.25, 0, 0], [0, 5.6, -0.53], [0, -0.08, 4.47]]}, {"site": "La2", "mean": 4.05, "tensor": [[4.42, 0.76, 0.68], [-1.18, 3.56, -0.12], [-0.08, -0.04, 4.17]]}, {"site": "Zn", "mean": 1.28, "tensor": [[1.85, 0, 0], [0, -0.02, -1.13], [0, -0.67, 1.99]]}, {"site": "O1", "mean": -2.55, "tensor": [[-2.4, 0, 0], [0, -2.05, -0.47], [0, 0.33, -3.21]]}, {"site": "O2", "mean": -0.4, "tensor": [[-1.28, 0, 0], [0, 0.89, 0.64], [0, 0.2, -0.81]]}, {"site": "O3", "mean": -2.6, "tensor": [[-2.53, 0.38, -0.03], [1.16, -2.76, -0.32], [0, -0.14, -2.5]]}, {"site": "O4", "mean": -2.83, "tensor": [[-2.6, -0.2, -0.11], [-0.21, -3.01, 0.32], [0.07, -0.24, -2.89]]}]}, "structure": {"cell": {"a": 9.515, "b": 11.753, "c": 5.7}, "sites": [["La", "4a", 0, 0.106, 0], ["La", "8b", 0.1978, 0.389, 0.0403], ["Zn", "4a", 0, 0.3054, 0.5737], ["O", "4a", 0, 0.2892, 0.2422], ["O", "4a", 0, 0.4629, 0.7069], ["O", "8b", 0.1551, 0.2393, 0.7533], ["O", "8b", 0.1574, 0.0118, 0.2729]], "relaxed_in": "r²SCAN", "starting_structure": "a calculated one from the Alexandria database"}, "ground_state": {"method": "r²SCAN", "program": "dft", "energy_above_hull_meV_per_atom": 89, "magnetic_order": "ferromagnetic"}, "notes_on_the_results": {"notes": ["Those differ slightly, which adds to the error of any difference between the runs, and can by itself fail a check.", "The field's first k-mesh was too coarse, so HSE06's response is from a finer one.", "The crystal has no gap in r²SCAN, and a separate run found one of 0.72 eV in HSE06.", "Where the gap without exact exchange is narrow or closed, as it is here, HSE06's electronic permittivity can be far off.", "The remaining notes are on the crystal's structure and ground state.", "The crystal's carriers and moments are those of holes in its anions' p bands. A functional without exact exchange spreads such holes too far, and so can a hybrid on the same symmetric structure. A real crystal would probably trap them, on single anions or in bonds between two, and not be a magnetic metal."]}, "run_times": {"this_property": ["HSE06 single point (20 atoms, 32 k-points, spin-polarised): 94 s on 16 vCPUs (AMD EPYC).", "HSE06 DFPT permittivity and Born charges with their ground state (20 atoms, 32 k-points, spin-polarised): 87 min on 32 vCPUs (AMD EPYC).", "PBEsol single point (20 atoms, 32 k-points, spin-polarised): 23 s on 4 vCPUs (AMD EPYC).", "PBEsol single point (20 atoms, 288 k-points, spin-polarised): 34 s on 16 vCPUs (AMD EPYC).", "PBEsol single point with band energies, 3 runs (20 atoms, 288 k-points, spin-polarised): from 36 s (bands at 11 k-points) to 89 s (bands at 150 k-points) on 16 vCPUs (AMD EPYC), summing to 3.0 min.", "HSE06 DFPT permittivity and Born charges with their ground state (20 atoms, 90 k-points, further k-points of its own for the field's response, spin-polarised): 18 min on 32 vCPUs (AMD EPYC).", "Together these used 58 vCPU-hours."]}}